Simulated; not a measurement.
{"formula": "SrTe2F11", "space_group": "Ibam", "property": "electric field gradients and quadrupole couplings", "method": {"name": "r²SCAN", "program": "dft", "known_error": "In our tests on 74 crystals, none a known magnet or with a U, 83 quadrupole couplings lay typically 10% from the measured ones, but small ones can be far off, and in four salts with nearly degenerate d orbitals Fe's Mössbauer splittings were mostly 1.6 to 3 times too large."}, "notes": ["The gradients are for atoms at rest. Vzz is the tensor's principal value of largest size. A coupling is the size of eQVzz/h, for the isotope's tabulated quadrupole moment Q (Stone, IAEA, INDC(NDS)-0833, 2021). A site's number counts its element's sites in the structure's order.", "Spin–orbit coupling is left out, which can move the gradients at and beside Te. In our tests it moved some heavy elements' by next to nothing, and Bi's in Bi₂Se₃ by over half.", "The gradients are those of the magnetic state, whose order, uneven filling of the orbitals or slight distortion can give a site a gradient or an asymmetry that the structure's symmetry forbids. Where it makes a site's atoms differ, the largest is given. An NQR line leaves out the hyperfine field of that order, which would split it.", "The remaining notes are on the crystal's structure and ground state.", "r²SCAN can choose the wrong magnetic order, or give one to a crystal that really has none."], "caution": "The crystal's structure or ground state is in some doubt; see the notes after the results.", "structure": {"cell": {"a": 8.895, "b": 10.086, "c": 10.804}, "sites": [["Sr", "4a", 0, 0, 0.25], ["Te", "8j", 0.1592, 0.3229, 0], ["F", "4d", 0.5, 0, 0], ["F", "8j", 0.1704, 0.7137, 0], ["F", "16k", 0.0944, 0.1955, 0.1319], ["F", "16k", 0.2239, 0.0789, 0.3749]], "relaxed_in": "r²SCAN", "starting_structure": "a calculated one from the Alexandria database"}, "values": {"sites": {"Sr": {"Vzz_1e21_V_per_m2": 3.65, "asymmetry": 0.54, "Vzz_axis": "along c", "isotope": "87Sr", "quadrupole_coupling_size_MHz": 26.9, "highest_NQR_line_MHz": 4.37}, "Te": {"Vzz_1e21_V_per_m2": -27.0, "asymmetry": 0.06}, "F1": {"Vzz_1e21_V_per_m2": 21.3, "asymmetry": 0.12}, "F2": {"Vzz_1e21_V_per_m2": 18.1, "asymmetry": 0.02}, "F3": {"Vzz_1e21_V_per_m2": 14.1, "asymmetry": 0.14}, "F4": {"Vzz_1e21_V_per_m2": 14.8, "asymmetry": 0.11}}}, "ground_state": {"method": "r²SCAN", "program": "dft", "energy_above_hull_meV_per_atom": 92, "magnetic_order": "antiferromagnetic"}, "notes_on_the_results": {"notes": ["The remaining notes are on the crystal's structure and ground state.", "Where a spin is spread over several atoms, as here, the gap in r²SCAN was typically about half of HSE06's in our tests.", "By the formula's charges, its Te has a partly filled s shell, so in the real crystal those ions may split into two valences, and have no moments. In our tests the lowest forms of BaBiO₃, SrBiO₃ and BiO₂ had two Bi sites and no moments."]}, "run_times": {"this_property": ["r²SCAN single point with electric field gradients (56 atoms, 48 k-points, spin-polarised): 99 s on 16 vCPUs (AMD EPYC)."]}}